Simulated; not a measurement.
{"material": "amorphous Sn₃₈Ga₂₆In₂₀Zn₁₆ oxide", "nominal_atomic_percent": {"Ga": 9.96, "In": 7.66, "O": 61.69, "Sn": 14.56, "Zn": 6.13}, "how_its_cells_were_made": "The learned potential PET-MAD-S 1.6 cooled 6 melts of about 102 atoms (starting temperature 3400 to 3800 K) at 74 to 83 K/ps, with its pressure corrected to DFT's, to 45% of their starting temperature, and then to 300 K in a few ps. VASP, in r²SCAN+rVV10 without spin, then relaxed each glass's atoms and volume at 0 K. Springs kept the hot anions from pairing. So fast a quench leaves more disorder than a real glass has, and the composition may really crystallise or unmix.", "cell": "Number 4 of 6. One cell's values scatter about the glass's.", "atoms_in_the_cell": {"Ga": 11, "In": 7, "O": 64, "Sn": 15, "Zn": 7}, "structure": {"method": "A learned potential's quench, last relaxed in r²SCAN+rVV10 by our DFT code.", "cubic_cell_side_angstrom": 10.814, "positions_angstrom": {"Ga": [[8.42, 10.12, 6.53], [0.61, 1.38, 0.17], [5.38, 1.03, 2.08], [9.23, 1.69, 8.78], [7.87, 2.63, 2.59], [6.6, 9.42, 3.5], [5.85, 6.27, 6.11], [7.97, 5.19, 4.0], [7.16, 2.13, 6.03], [5.68, 3.85, 0.81], [2.31, 6.26, 4.41]], "In": [[3.69, 1.02, 10.42], [3.5, 1.56, 6.63], [0.66, 6.59, 1.9], [9.26, 4.24, 0.29], [0.61, 9.82, 6.84], [9.29, 7.85, 4.71], [5.21, 6.54, 2.77]], "O": [[7.76, 3.85, 5.5], [6.91, 10.39, 7.49], [7.86, 5.99, 0.52], [2.51, 3.46, 7.51], [4.51, 1.95, 8.56], [8.94, 1.21, 2.2], [2.93, 3.22, 10.46], [2.11, 8.51, 6.4], [4.63, 5.27, 5.1], [1.89, 4.81, 3.25], [2.67, 8.22, 9.55], [10.36, 7.5, 0.33], [6.25, 2.05, 3.36], [10.47, 10.61, 0.35], [9.03, 3.85, 3.23], [6.62, 10.5, 1.88], [6.56, 5.37, 7.56], [7.64, 2.44, 7.86], [0.86, 6.15, 8.46], [0.41, 3.68, 5.34], [4.77, 7.7, 6.83], [4.06, 10.37, 6.95], [0.73, 7.23, 3.92], [1.62, 8.74, 1.61], [1.48, 2.18, 1.65], [7.41, 6.6, 5.14], [5.09, 5.7, 0.85], [9.51, 8.51, 6.71], [5.76, 4.25, 9.74], [10.27, 2.5, 10.16], [6.82, 7.83, 2.61], [8.62, 1.2, 5.36], [9.8, 5.73, 6.74], [0.19, 8.85, 8.75], [8.02, 7.48, 8.67], [1.84, 0.24, 10.13], [10.14, 3.09, 7.54], [1.45, 0.92, 6.53], [8.06, 0.86, 9.98], [4.2, 3.56, 2.19], [9.78, 0.4, 7.46], [3.62, 0.51, 1.87], [6.35, 4.75, 3.15], [2.16, 5.86, 6.19], [8.71, 4.9, 9.19], [0.21, 4.55, 1.34], [5.44, 1.91, 0.41], [3.29, 2.28, 4.51], [3.64, 5.84, 8.86], [0.28, 1.56, 3.9], [7.82, 8.94, 0.08], [4.46, 8.29, 1.21], [7.87, 9.51, 4.81], [5.39, 2.46, 5.92], [9.17, 6.5, 3.07], [3.59, 7.39, 3.74], [2.34, 10.16, 3.98], [10.52, 9.8, 4.85], [7.49, 3.34, 0.95], [4.93, 9.83, 3.96], [2.37, 6.0, 0.76], [5.17, 10.38, 9.75], [9.26, 9.29, 2.4], [5.53, 7.66, 9.55]], "Sn": [[6.9, 6.06, 9.52], [10.59, 1.84, 5.9], [2.59, 7.15, 7.73], [8.53, 7.62, 1.44], [3.95, 3.87, 8.85], [0.94, 9.11, 10.58], [5.36, 9.29, 8.05], [3.86, 6.97, 10.64], [8.52, 10.65, 0.83], [2.36, 4.08, 1.38], [0.82, 4.6, 7.04], [4.94, 3.51, 4.17], [8.36, 4.38, 7.31], [9.88, 7.2, 8.27], [2.2, 1.17, 3.3]], "Zn": [[6.34, 1.36, 9.26], [3.49, 9.23, 2.57], [0.79, 9.14, 3.39], [3.71, 9.23, 5.35], [0.13, 3.71, 3.39], [5.92, 9.16, 0.31], [9.4, 0.1, 3.72]]}}, "density": {"method": "The volume that VASP's r²SCAN+rVV10 gave after the learned potential's quench.", "known_error": "It was 4% from the measured density (root mean square) in 45 oxide glasses and dense films.", "g_per_cm3": 6.35}, "thermal_conductivity": {"method": "Calculated by the harmonic theory of Allen and Feldman, in r²SCAN+rVV10 without spin, by our plane-wave PAW DFT code. That relaxed the cell's atoms again at its volume, to 0.003 eV/Å, and found its force constants by perturbation theory, at 500 eV and Γ. They were interpolated to 4×4×4 wavevectors, with the long-ranged forces of the Born charges. A mode's diffusivity sums its couplings to the others by the heat flux, and we gave that sum's delta function a Gaussian's standard deviation of 1 meV, which is four spacings of the lower half of the modes. The modes have Bose–Einstein statistics, and the structure is frozen at every temperature. Anharmonicity, the long free paths of sound waves, any electrons' heat and a film's interfaces are left out.", "known_error": "It usually reads low, and it failed its check on films. For about 55 bulk oxide glasses at room temperature, it gave a median 0.8 of the measured value, and 0.65 to 1.1 for eight in ten. About a quarter of those were measured as diffusivities, which we multiplied by our own heat capacities. For 19 oxide and nitride films the median was 0.8 too, but that range was 0.5 to 1.6, and it predicted the changes between one laboratory's films no better than assuming none. In–Zn and In–Ga–Zn oxides read 0.45 to 0.75, and no oxide of Hf or Zr could be checked. Other temperatures are nearly unchecked, and the cold values can be much lower still, as Si₃N₄'s was at 100 K.", "at_300_k_w_per_m_k": 0.85, "along_x_y_and_z_at_300_k_w_per_m_k": [0.882, 0.866, 0.803], "by_temperature_w_per_m_k": {"100 K": 0.466, "150 K": 0.62, "200 K": 0.726, "250 K": 0.799, "300 K": 0.85, "400 K": 0.912, "500 K": 0.946, "600 K": 0.966}}, "dielectric_response": {"method": "Perturbation theory in r²SCAN+rVV10 by our DFT code, on a shifted 2×2×2 mesh, with the ions' part from the harmonic modes at Γ. One soft mode can dominate that part in a cell.", "known_error": "These weren't themselves checked against measurements. In 356 oxide cells both constants were a median 2% above those of a method in VASP, whose static constant erred by about 25% against measured oxides. That one was 1.6 to 1.8 times too high for five of nine films with much La or Zr, and only 0.4 to 0.6 of the four highest measured constants, those of Nb₂O₅, SrTa₂O₆, LaLuO₃ and a bismuth borate.", "electronic_dielectric_constant": 4.26, "static_dielectric_constant": 18.6, "mean_born_charges_e": {"Ga": 3.02, "In": 3.37, "O": -2.08, "Sn": 4.04, "Zn": 2.26}}, "run_times": ["r²SCAN+rVV10 relaxation, perturbation theory with a field and Allen–Feldman sums in our DFT code (104 atoms): 653 s on 16 vCPUs (AMD EPYC)."]}